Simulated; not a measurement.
{"formula": "Ca3NpN4", "space_group": "I4/mmm", "property": "relaxed structure and formation energy", "method": {"name": "r²SCAN", "program": "dft", "known_error": "On compounds of Pa to Cm in our tests, with or without rVV10, it missed over 50 measured formation enthalpies by 0.07 to 0.08 eV per atom and 147 volumes by 2.2% on average."}, "notes": ["A learned potential took the relaxation's first steps, and DFT finished it. No distortion of lower symmetry was looked for, except any that an order of spins or orbitals brings, so the crystal may be unstable against one.", "The values with spin–orbit coupling rest on a further run, with no atom moved and the spins started along c. All the others leave it out. With Pa to Cm we haven't tested the coupling's effect on the formation energy against measurement, and it can differ much between functionals and between programs.", "The hull is built from a list of measured and predicted phases of these elements, in the same method. Most of those were relaxed by a learned potential and then loosely by DFT, which in a few left the potential's cell as it was.", "In our tests the cohesive energies of Th to Cm missed by up to 1 eV per atom.", "A label such as Ca1 counts that element's sites, in the structure's order.", "The formation energy is relative to fcc Ca, α-Np and N₂ molecules.", "A partly filled 5f shell has several states in r²SCAN, and a calculation can end in one that is up to 0.1 eV per atom above the lowest, with another gap and another ranking of the magnetic orders. An order of the 5f electrons can distort a crystal far more here than it really does: in our tests it strained a cubic one by 3.5%.", "The moments on neptunium are the spins alone, without the orbital moment, which opposes the spin and is usually as large or larger. The real moments on neptunium, and their order, may be quite different, or they may vanish.", "Neptunium has no stable isotope, so this crystal is radioactive.", "With spin–orbit coupling a gap in r²SCAN is usually too narrow, so it needn't be nearer the real one than the gap without.", "r²SCAN can choose the wrong magnetic order, or give one to a crystal that really has none."], "values": {"formation_energy_eV_per_atom": -1.415, "energy_above_hull_meV_per_atom": 0, "cohesive_energy_eV_per_atom": 5.14, "band_gap_eV": 1.44, "gap_is_direct": false, "least_direct_gap_eV": 1.46, "density_g_per_cm3": 5.9, "volume_Å3_per_atom": 14.55, "magnetic_order": "antiferromagnetic", "kind_of_order_is_decided_in_this_method": true, "net_moment_μB_per_formula_unit": 0.0, "formation_energy_with_spin_orbit_eV_per_atom": -1.434, "band_gap_with_spin_orbit_eV": 1.03, "dimensions_of_bonding": 3, "is_polar": false, "nearest_neighbours_Å": {"Np–N": 1.97, "Ca–N": 2.43}, "neighbours": {"Ca1": "6 N (4 at 2.43 and 2 at 2.96 Å) [CaN₆ octahedron, uneven bonds]", "Ca2": "6 N (2 at 2.46 and 4 at 2.48 Å) [CaN₆ octahedron, angles 79 to 101°]", "Np": "6 N (2 at 1.97 and 4 at 2.43 Å, the nearest two 180° apart) [NpN₆ octahedron, uneven bonds]", "N1": "4 Ca (2 at 2.43 and 2 at 2.46 Å) and 2 Np at 2.43 Å", "N2": "1 Np at 1.97 Å and 5 Ca (4 at 2.48 and 1 at 2.96 Å)"}, "shortest_distances_of_other_pairs_Å": {"Ca–Ca": 3.44, "Ca–Np": 3.44}, "lowest_mixture_of_other_formulas": [{"formula": "Ca4NpN5", "space_group": "I4/m", "share_of_atoms": 0.625, "formation_energy_eV_per_atom": -1.324, "structure_is_from": "Alexandria"}, {"formula": "Ca2NpN3", "space_group": "C2/m", "share_of_atoms": 0.375, "formation_energy_eV_per_atom": -1.465, "structure_is_by_analogy": true}], "energy_above_that_mixture_meV_per_atom": -38}, "structure": {"cell": {"a": 4.859, "c": 9.856}, "sites": [["Ca", "2a", 0, 0, 0], ["Ca", "4d", 0, 0.5, 0.25], ["Np", "2b", 0, 0, 0.5], ["N", "4c", 0, 0.5, 0], ["N", "4e", 0, 0, 0.3]], "relaxed_in": "r²SCAN", "before_relaxation": {"source": "a calculated one, made by putting other elements into a structure from the Materials Project or the Crystallography Open Database and relaxing it with the learned potential PET-OMat", "space_group": "Fmm2", "cell": {"a": 6.898, "b": 9.955, "c": 6.896}, "sites": [["Ca", "4a", 0, 0, 0], ["Ca", "8b", 0.25, 0.25, 0.2494], ["Np", "4a", 0, 0, 0.5023], ["N", "8c", 0, 0.1994, 0.4992], ["N", "8d", 0.2447, 0, 0.7448]]}}, "notes_on_the_results": {"notes": ["The crystal's relaxation began in space group Fmm2 with 8 atoms in the primitive cell, and ended within 0.03 Å of the higher symmetry of space group I4/mmm.", "Through its 6 N, Ca1 shares edges with 8 Ca and 4 Np, and corners with 4 Ca (Ca–N–Ca 180°) and 2 Np. Through its 6 N, Ca2 shares edges with 8 Ca and 4 Np, and corners with 6 Ca (Ca–N–Ca 157 to 180°). Through its 6 N, Np shares edges with 12 Ca, and corners with 2 Ca and 4 Np (Np–N–Np 180°).", "Another structure of this formula, one from Alexandria in space group P2/c, lies 4 meV per atom below the crystal, which counts as a tie, and has nearly the same volume.", "The relaxed crystal is itself among the listed phases, one built by analogy with a form of Ca₃UN₄.", "Its gap is called direct or indirect in the zone of the magnetic cell, which is twice as large as the crystal's primitive cell and folds its bands. r²SCAN puts the filled 5f levels of neptunium too high and the empty ones too low, so the real gap may be much wider than r²SCAN's."]}, "run_times": {"relaxation_and_ground_state": ["r²SCAN single point, 10 runs: from 4 s (8 atoms, 75 k-points, light settings) to 56 s (8 atoms, 75 k-points, spin-polarised) on 4 vCPUs, summing to 3.9 min.", "r²SCAN single point, 4 runs (16 atoms, spin-polarised): from 13 s (64 k-points, light settings) to 30 s (216 k-points) on 16 vCPUs (AMD EPYC), summing to 83 s.", "r²SCAN relaxation (8 atoms, 75 k-points, spin-polarised, 8 steps): 2.0 min on 4 vCPUs (Intel Xeon).", "r²SCAN relaxation (16 atoms, 48 k-points, spin-polarised, 9 steps): 79 s on 16 vCPUs (AMD EPYC).", "r²SCAN single point with band energies, 2 runs (16 atoms, 216 k-points, spin-polarised): 33 s (bands at 71 k-points) and 37 s (bands at 50 k-points) on 16 vCPUs (AMD EPYC).", "r²SCAN single point with band energies (16 atoms, 36 k-points, bands at 11 k-points, spin-polarised): 42 s on 4 vCPUs (Intel Xeon).", "r²SCAN+SOC single point with band energies, 2 runs (16 atoms, 36 k-points): 49 s (bands at 11 k-points) and 2.4 min (with a search for the band edges over many further k-points) on 16 vCPUs (AMD EPYC).", "Together these used 2.3 vCPU-hours."]}}